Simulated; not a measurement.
{"formula": "Tl2TaCl4F2", "space_group": "C2/m", "property": "magnetic ground state among collinear orders", "method": {"name": "r²SCAN+rVV10", "program": "dft", "known_error": "On insulators without a U in our tests, it told rightly whether a magnet has a net moment or is an antiferromagnet in 124 of 135, missed measured ordered moments by 0.4 μB on average, and gave an order to 9 of 22 that really have none. Its competing phases and elements may have used any of our builds. Put on one zero, their energies agreed within 0.13 meV per atom in nine of ten, but about one magnetic run in fifty ended in another state."}, "notes": ["The moments are spins alone, and a site's is that within a sphere whose radius is about 0.4 of its atom's shortest bond. That holds only a third to three quarters of a 4d or 5d ion's spin.", "The values with spin–orbit coupling rest on a further run, with no atom moved and the spins started along c. All the others leave it out.", "Without a U, the gap in r²SCAN+rVV10 of a compound with moments on an open d shell can be several times too narrow.", "With spin–orbit coupling a gap in r²SCAN+rVV10 is usually too narrow, so it needn't be nearer the real one than the gap without.", "The magnetic orders were compared without spin–orbit coupling, which is strong on Ta, and can change which is lowest."], "caution": "Some of these results are doubtful; see the notes after them.", "values": {"magnetic_order": "antiferromagnetic", "kind_of_order_is_decided_in_this_method": true, "net_moment_μB_per_formula_unit": 0.0, "site_moments_μB": {"Ta": [0.32, -0.32]}, "with_spin_orbit": {"sizes_of_spin_moments_μB": {"Ta": 0.32}}, "without_it_on_the_same_k_points": {"sizes_of_spin_moments_μB": {"Ta": 0.32}}, "list_of_orders": [{"order": "the ground state's order (spins opposed in 1/3 of the Ta–Ta pairs at 6.58 Å, all at 6.63 Å and all at 7.12 Å)", "energy_meV_per_magnetic_atom": -8.6}, {"order": "spins opposed in 2/3 of the Ta–Ta pairs at 6.58 Å, none at 6.63 Å and all at 7.12 Å", "energy_meV_per_magnetic_atom": -7.7}, {"order": "spins opposed in 2/3 of the Ta–Ta pairs at 6.58 Å, none at 6.63 Å and half at 7.12 Å", "energy_meV_per_magnetic_atom": -5.8}, {"order": "spins opposed in 1/3 of the Ta–Ta pairs at 6.58 Å, all at 6.63 Å and half at 7.12 Å", "energy_meV_per_magnetic_atom": -4.2}, {"order": "spins opposed in all of the Ta–Ta pairs at 6.58 Å, all at 6.63 Å and none at 7.12 Å", "energy_meV_per_magnetic_atom": -2.6}, {"order": "parallel spins", "energy_meV_per_magnetic_atom": 0}]}, "structure": {"cell": {"a": 8.517, "b": 10.04, "c": 6.577, "beta": 129.91}, "sites": [["Tl", "4g", 0, 0.2721, 0], ["Ta", "2c", 0, 0, 0.5], ["Cl", "4h", 0, 0.2437, 0.5], ["Cl", "4i", 0.2048, 0, 0.9813], ["F", "4i", 0.2477, 0, 0.5536]], "relaxed_in": "r²SCAN+rVV10", "starting_structure": "a calculated one, made by putting other elements into a structure from the Materials Project or the Crystallography Open Database and relaxing it with the learned potential PET-OMat"}, "ground_state": {"method": "r²SCAN+rVV10", "program": "dft", "energy_above_hull_meV_per_atom": 21}, "notes_on_the_results": {"notes": ["By their coarse meshes of k-points, the list's energies can be several meV off.", "The crystal's strongest bonds, judged by their lengths, formed chains before its relaxation, and now form a three-dimensional network.", "Spins are opposed in 1/3 of the Ta–Ta pairs at 6.58 Å and in all at 6.63 Å. The spins form alternating (001) layers, 5.0 Å apart. With its spins parallel, the net moment is 1.00 μB per formula unit, which counts the spin outside the spheres too.", "This is the lowest state found from 11 collinear starts. The list's distances and energies, per Ta, are from rougher runs with fewer k-points, on the structure relaxed from parallel spins. With the two compared states relaxed and with the full k-points, this state lies 8.7 meV per Ta below parallel spins. The list leaves out the state without moments, which lies at +329."]}}